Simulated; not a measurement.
{"formula": "CaAg2SiTe4", "space_group": "I-42m", "property": "Raman spectrum", "method": {"name": "harmonic modes at Γ, from force constants by displacements in r²SCAN+rVV10, and Born charges and Raman tensors by perturbation theory in r²SCAN, with Placzek's formula for a powder's areas at 532 nm and 300 K, off resonance", "program": "The DFT code, with our own scripts for the modes, their symmetries and their areas", "known_error": "In our tests on 40 insulators, half of 110 measured Raman lines were met within 1.4%, and nine in ten within 7%; the line of largest area was the one that is measured strongest in 8 of 10 crystals (whose spectra we took from memory), and no efficiency was set against a measured one."}, "notes": ["Strongest means of largest area. Widths aren't calculated, and a narrow line may stand taller.", "A mode whose frequency is imaginary or zero has no Raman strength.", "Only a few kinds of bond are examined in naming a mode's motion, so it may also stretch others.", "A negative frequency is an imaginary one.", "Stability away from Γ wasn't calculated.", "The values leave out spin–orbit coupling.", "The remaining notes are on the crystal's structure and ground state.", "r²SCAN+rVV10 puts Cu's and Ag's filled d levels too high, so such a compound's gap is typically 0.6 to 1.1 eV too narrow, and can close."], "caution": "Some of these results are doubtful; see the notes after them.", "structure": {"cell": {"a": 6.788, "c": 11.22}, "sites": [["Ag", "4d", 0, 0.5, 0.25], ["Ca", "2a", 0, 0, 0], ["Si", "2b", 0, 0, 0.5], ["Te", "8i", 0.2137, 0.2137, 0.3707]], "relaxed_in": "r²SCAN+rVV10", "starting_structure": "a calculated one from the Alexandria database"}, "values": {"lines_allowed_by_symmetry": 14, "strongest_line_cm-1": 157, "strongest_line_percent_of_area": 47, "strongest_line_efficiency_1e-9_per_cm_per_sr": 3700, "total_efficiency_1e-9_per_cm_per_sr": 7900, "lines": [{"frequency_cm-1": -11, "symmetry": "E", "area_percent_of_strongest": null, "kinetic_energy_and_motion": "Te 64%, Ag 24%"}, {"frequency_cm-1": 32, "symmetry": "B1", "area_percent_of_strongest": null, "kinetic_energy_and_motion": "Ag 81%, Te 19%"}, {"frequency_cm-1": 59, "symmetry": "E", "area_percent_of_strongest": 11, "kinetic_energy_and_motion": "Ag 54%, Te 41%"}, {"frequency_cm-1": 60, "symmetry": "B2", "area_percent_of_strongest": 2, "kinetic_energy_and_motion": "Ca 46%, Te 40%"}, {"frequency_cm-1": 95, "symmetry": "B2", "area_percent_of_strongest": "<1", "kinetic_energy_and_motion": "Ag 61%, Te 33%"}, {"frequency_cm-1": 101, "symmetry": "A1", "area_percent_of_strongest": 18, "kinetic_energy_and_motion": "Te 100%"}, {"frequency_cm-1": 122, "symmetry": "E", "area_percent_of_strongest": 3, "kinetic_energy_and_motion": "Ag 57%, Te 41%"}, {"frequency_cm-1": 140, "symmetry": "B1", "area_percent_of_strongest": 14, "kinetic_energy_and_motion": "Te 81%, Ag 19%"}, {"frequency_cm-1": 143, "symmetry": "E", "area_percent_of_strongest": 61, "kinetic_energy_and_motion": "Te 60%, Ag 38%"}, {"frequency_cm-1": 155, "symmetry": "B2", "area_percent_of_strongest": 1, "kinetic_energy_and_motion": "Te 52%, Ca 47%"}, {"frequency_cm-1": 157, "symmetry": "A1", "area_percent_of_strongest": 100, "kinetic_energy_and_motion": "Te 100%"}, {"frequency_cm-1": 174, "symmetry": "E", "area_percent_of_strongest": "<1", "kinetic_energy_and_motion": "Ca 82%, Te 18%"}, {"frequency_cm-1": 345, "symmetry": "E", "area_percent_of_strongest": "<1", "kinetic_energy_and_motion": "Si 88%; stretches Si–Te"}, {"frequency_cm-1": 348, "symmetry": "B2", "area_percent_of_strongest": "<1", "kinetic_energy_and_motion": "Si 90%; stretches Si–Te"}], "optical_modes_by_where_symmetry_allows_them": {"Raman": "2A1 + 2B1", "Raman and infrared": "4B2 + 6E", "neither Raman nor infrared": "A2"}, "mean_electronic_permittivity": 7.46}, "ground_state": {"method": "r²SCAN+rVV10", "program": "dft", "energy_above_hull_meV_per_atom": 83, "magnetic_order": "none"}, "notes_on_the_results": {"notes": ["Its lines under 50 cm⁻¹ aren't counted among the strongest, in the shares or in the efficiencies. They lie close to the laser's own line, and their areas go nearly as the inverse square of an unsure frequency. As calculated, and in percent of the strongest line above 50 cm⁻¹, the area is 6 at 32 cm⁻¹.", "In the vibration at 157 cm⁻¹, with the largest move of an atom taken as 0.1 Å, the first-order changes of length include +0.10 Å for Si–Te (2.51 Å long), −0.04 Å for Ag–Te (2.78 Å long) and −0.05 Å for Ca–Te (3.11 Å long).", "With a least direct gap of only 1.62 eV in r²SCAN+rVV10, the Raman strengths are rough, and in our test a gap of 1.2 eV gave ZnO the wrong strongest line. They grow fast as a gap narrows, so any error in the gap shows in them, and a laser of 2.33 eV that is near the real gap, or above it, gives other strengths, by resonance.", "The lowest frequency is too near zero to tell whether the crystal would distort, since for such a vibration a real one under 20 cm⁻¹ can't be told from an imaginary one.", "Polar modes are given at their transverse frequencies, with only the Raman area that is scattered within about 15 cm⁻¹ of those. Their longitudinal and oblique waves scatter at other frequencies, up to 361 cm⁻¹, and are left out of the lines, the total and the shares."]}, "run_times": {"this_property": ["r²SCAN+rVV10 finite-difference Γ-point phonons with their ground state (8 atoms, 75 k-points): 37 s on 16 vCPUs (AMD EPYC).", "r²SCAN DFPT permittivity and Born charges with their ground state (8 atoms, 75 k-points, further k-points of its own for the field's response): 20 s on 16 vCPUs (AMD EPYC).", "r²SCAN DFPT Raman tensors and χ⁽²⁾ with their ground state (8 atoms, 4×4×4 k-mesh, 6×6×6 k-mesh for the density and further k-points of its own for the field's response): 1.9 min on 16 vCPUs (AMD EPYC).", "Together these used 45 vCPU-minutes."]}}